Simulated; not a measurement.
{"formula": "PbIF", "space_group": "P4/nmm", "property": "Seebeck coefficient against doping and temperature", "of": {"carriers": "electrons"}, "method": {"name": "Boltzmann equation at a constant relaxation time, on r²SCAN's bands with spin–orbit coupling and without rVV10", "program": "The DFT code and BoltzTraP2 26.3.1", "known_error": "In our only tests with gaps over 1 eV in r²SCAN, on three oxides and TiCoSb, whose gaps reach 2.2 eV, it fell short of all 14 measured coefficients, typically by a third. Our checks add no k-points between the lines that a note describes, so a value can occasionally be off by several times what they show, above all where many bands cross near an edge, as in a supercell."}, "notes": ["Each mass is that of one parabolic band with as many electrons and the same conductivity or Seebeck coefficient.", "The values without an axis are for grains of all orientations side by side.", "While one sign of carrier conducts, the coefficient depends on how the relaxation time changes with energy, and not on its length. The second set of values has scattering in proportion to the density of states, which in doped crystals missed measurements by more, nearly always falling short, and sometimes had the wrong sign.", "Doping only moves the Fermi level in the static crystal's bands, which is crude at 10²¹ per cm³. Phonon drag and polarons are left out, and whether the crystal can be so doped or so heated isn't calculated.", "The remaining notes are on the crystal's structure and ground state.", "Without spin–orbit coupling, the gap in r²SCAN+rVV10 of a halide of Tl or Pb is typically about 10% too narrow.", "With spin–orbit coupling a gap in r²SCAN+rVV10 is usually too narrow, so it needn't be nearer the real one than the gap without."], "caution": "Some of these results are doubtful; see the notes after them.", "values": {"net_doping_per_cm3": [1e+18, 1e+19, 1e+20, 1e+21], "seebeck_coefficient_microvolt_per_K": {"300 K": [-389, -199, -63, null], "600 K": [-482, -287, -121, -77], "900 K": [-549, -353, -180, -100]}, "seebeck_coefficient_with_scattering_by_density_of_states_microvolt_per_K": {"300 K": [-342, -157, -34, null], "600 K": [-428, -234, -69, 26], "900 K": [-478, -282, -102, 18]}, "seebeck_coefficient_by_axis_microvolt_per_K": {"a": {"300 K": [-389, -200, -64, null], "600 K": [-484, -290, -124, -73], "900 K": [-552, -357, -183, -99]}, "c": {"300 K": [-386, -196, -56, null], "600 K": [-472, -277, -106, -95], "900 K": [-534, -338, -164, -106]}}, "conductivity_over_relaxation_time_1e18_per_ohm_m_s": {"300 K": [0.065, 0.64, 5.9, null], "600 K": [0.061, 0.61, 5.7, 40], "900 K": [0.057, 0.56, 5.3, 37]}, "conductivity_over_relaxation_time_by_axis_1e18_per_ohm_m_s": {"a": {"300 K": [0.078, 0.77, 7.2, null], "600 K": [0.075, 0.74, 7.0, 50], "900 K": [0.07, 0.7, 6.6, 47]}, "c": {"300 K": [0.039, 0.38, 3.3, null], "600 K": [0.035, 0.35, 3.0, 19], "900 K": [0.031, 0.3, 2.7, 17]}}, "undoped_seebeck_coefficient_microvolt_per_K": {"900 K": -672}, "undoped_seebeck_coefficient_with_scattering_by_density_of_states_microvolt_per_K": {"900 K": -992}, "undoped_seebeck_coefficient_by_axis_microvolt_per_K": {"a": {"900 K": -679}, "c": {"900 K": -641}}, "undoped_conductivity_over_relaxation_time_1e18_per_ohm_m_s": {"900 K": 7.3e-05}, "undoped_conductivity_over_relaxation_time_by_axis_1e18_per_ohm_m_s": {"a": {"900 K": 8.9e-05}, "c": {"900 K": 4e-05}}, "undoped_carriers_of_each_sign_per_cm3": {"900 K": 1000000000000000.0}, "fermi_level_above_the_conduction_band_bottom_eV": {"300 K": [-0.05, 0.02, 0.17, null], "600 K": [-0.16, -0.03, 0.15, 0.48], "900 K": [-0.29, -0.11, 0.11, 0.45]}, "conductivity_mass_in_electron_masses": {"300 K": [0.43, 0.44, 0.48, null], "600 K": [0.46, 0.46, 0.5, 0.71], "900 K": [0.5, 0.5, 0.53, 0.76]}, "seebeck_mass_in_electron_masses": {"300 K": [0.44, 0.44, 0.46, null], "600 K": [0.46, 0.46, 0.49, 1.3], "900 K": [0.51, 0.52, 0.58, 1.2]}, "highest_power_factor_over_relaxation_time_1e10_W_per_m_K2_s": {"300 K": 8.5, "600 K": 23, "900 K": 37}, "doping_at_that_power_factor_per_cm3": {"300 K": 1e+21, "600 K": 1e+21, "900 K": 1e+21}, "seebeck_coefficient_at_that_power_factor_microvolt_per_K": {"300 K": -46, "600 K": -77, "900 K": -100}, "with_a_coefficient_of_at_least_100_microvolt_per_K": {"highest_power_factor_over_relaxation_time_1e10_W_per_m_K2_s": {"300 K": 2.9, "600 K": 8.5}, "doping_at_that_power_factor_per_cm3": {"300 K": 3e+19, "600 K": 2e+20}, "seebeck_coefficient_at_that_power_factor_microvolt_per_K": {"300 K": -129, "600 K": -101}}, "gap_of_these_bands_eV": 1.81}, "structure": {"origin_choice": 2, "cell": {"a": 4.21, "c": 8.906}, "sites": [["Pb", "2c", 0.25, 0.25, 0.1607], ["I", "2c", 0.25, 0.25, 0.6654], ["F", "2a", 0.75, 0.25, 0]], "relaxed_in": "r²SCAN+rVV10", "starting_structure": "a measured one from the Crystallography Open Database"}, "ground_state": {"method": "r²SCAN+rVV10", "program": "dft", "energy_above_hull_meV_per_atom": 0, "magnetic_order": "none"}, "notes_on_the_results": {"notes": ["The bands have a gap of 1.81 eV, against a gap of 2.19 eV without spin–orbit coupling.", "Within 0.3 eV of their bottom, the conduction bands have minima at Z (one valley). Valleys with a barrier of under 15 meV between them count as one. Where two bands cross, the interpolation can make the crossing look like a valley.", "The sums count the calculated bands' states within 1.2 eV of the band edges, with BoltzTraP2's limit on the Fermi function's argument (fd._FD_XMAX) set to 60. For the second set, our script finds the mean squared velocity at each energy in bins of 0.005 meV, on up to eight randomly shifted k-meshes.", "BoltzTraP2 interpolated the bands from 343 k-points that symmetry leaves distinct, and misses further points near the edges by about 1 meV. The crystal's lattice planes lie up to 8.9 Å apart, so each k-point near a band edge was put on a line of 12 across the zone, at right angles to those planes. As a check, the sums were repeated with lines of half as many, and with a Fourier series that is smoother from one line to the next, each time with other random shifts. That changes the given tables of Seebeck coefficients and conductivities by 1% or less, with a coefficient's size taken as at least 86 μV/K and at most 500.", "The undoped values hang on the gap, and the coefficient above all on the assumption that electrons and holes have the same relaxation time. At 900 K they hold only for a perfect crystal, since a real one's defects can outnumber so few carriers. At 300 and 600 K so few carriers cross the gap that they aren't given.", "A null Seebeck coefficient at one doping is where the Fermi level would lie over 0.5 eV beyond the gap, which wasn't calculated.", "The highest power factor is sought among the dopings of 10¹⁷ to 10²¹ per cm³ that give the coefficient the carriers' own sign, and leave the Fermi level within 0.5 eV of the gap. At 300, 600 and 900 K it is still rising at one of those limits. At 300 and 600 K its coefficient is under 100 μV/K in size, so the carriers' own conduction of heat would leave a poor thermoelectric."]}, "run_times": {"this_property": ["r²SCAN single point, 2 runs (6 atoms): 5 s (64 k-points) and 10 s (294 k-points) on 4 vCPUs (AMD EPYC).", "r²SCAN single point with band energies, 2 runs (6 atoms, 64 k-points): 6 s (bands at 11 k-points) and 8 s (bands at 64 k-points) on 4 vCPUs (AMD EPYC).", "r²SCAN+SOC single point with band energies, 2 runs (6 atoms, 64 k-points): 9 s (bands at 40 k-points) and 12 s (bands at 100 k-points) on 16 vCPUs (AMD EPYC).", "r²SCAN+SOC single point with band energies (6 atoms, 64 k-points, bands at 19 k-points): 19 s on 4 vCPUs (AMD EPYC).", "r²SCAN+SOC single point with band energies (6 atoms, 64 k-points, bands at 218 k-points): 2.2 min on 4 vCPUs (Intel Xeon).", "BoltzTraP2, band interpolation and Boltzmann transport, 3 runs (6 atoms, 6 bands): from 12 s (343 irreducible k-points) to 14 s (210 irreducible k-points) on 4 vCPUs (Intel Xeon), summing to 39 s.", "BoltzTraP2, band interpolation and search for valleys (6 atoms, 6 bands, 131 irreducible k-points): 2 s on 4 vCPUs (AMD EPYC).", "Together these used 20 vCPU-minutes."]}}